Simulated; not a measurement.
{"formula": "Sr2CaAl2As4", "space_group": "C2/m", "property": "relaxed structure and formation energy", "method": {"name": "r²SCAN+rVV10", "program": "dft", "known_error": "On compounds with a large volume per atom in our tests, it missed measured formation enthalpies by 0.06 eV per atom and volumes by 1.7% on average. Its competing phases and elements may have used any of our builds. Put on one zero, their energies agreed within 0.13 meV per atom in nine of ten, but about one magnetic run in fifty ended in another state."}, "notes": ["A learned potential took the relaxation's first steps, and DFT finished it. No distortion of lower symmetry was looked for, except any that an order of spins or orbitals brings, so the crystal may be unstable against one.", "The hull is built from a list of measured and predicted phases of these elements, in the same method. Most of those were relaxed by a learned potential and then loosely by DFT, which in a few left the potential's cell as it was.", "A label such as As1 counts that element's sites, in the structure's order.", "Our list of phases has no other structure of this formula, so none was compared."], "caution": "Some of these results are doubtful; see the notes after them.", "structure": {"cell": {"a": 15.612, "b": 4.059, "c": 7.527, "beta": 109.82}, "sites": [["Sr", "4i", 0.1222, 0, 0.5422], ["Ca", "2a", 0, 0, 0], ["Al", "4i", 0.3291, 0, 0.0195], ["As", "4i", 0.2133, 0, 0.1954], ["As", "4i", 0.4751, 0, 0.2601]], "relaxed_in": "r²SCAN+rVV10", "before_relaxation": {"source": "a calculated one from the Alexandria database", "space_group": "C2/m", "cell": {"a": 15.763, "b": 4.106, "c": 7.575, "beta": 109.41}, "sites": [["Sr", "4i", 0.1228, 0, 0.5443], ["Ca", "2a", 0, 0, 0], ["Al", "4i", 0.3293, 0, 0.0196], ["As", "4i", 0.2129, 0, 0.1956], ["As", "4i", 0.475, 0, 0.2625]]}}, "values": {"formation_energy_eV_per_atom": -1.123, "energy_above_hull_meV_per_atom": 42, "cohesive_energy_eV_per_atom": 3.99, "band_gap_eV": 0.53, "gap_is_direct": false, "least_direct_gap_eV": 0.61, "density_g_per_cm3": 4.21, "volume_Å3_per_atom": 24.93, "magnetic_order": "none", "dimensions_of_bonding": 3, "is_polar": false, "nearest_neighbours_Å": {"Al–As": 2.38, "Ca–As": 2.94, "Sr–As": 3.19}, "neighbours": {"Sr": "7 As at 3.19 to 3.37 Å", "Ca": "6 As (4 at 2.94 and 2 at 3.15 Å) [CaAs₆ octahedron]", "Al": "4 As (1 at 2.38, 2 at 2.54 and 1 at 2.58 Å) [AlAs₄ tetrahedron, angles 105 to 117°]", "As1": "3 Al (2 at 2.54 and 1 at 2.58 Å), 1 Ca at 3.15 Å and 3 Sr (2 at 3.34 and 1 at 3.37 Å)", "As2": "1 Al at 2.38 Å, 2 Ca at 2.94 Å and 4 Sr (2 at 3.19 and 2 at 3.26 Å)"}, "shortest_distances_of_other_pairs_Å": {"Al–Al": 3.13, "Ca–Al": 3.4, "Sr–Sr": 3.65, "Sr–Al": 3.73, "Sr–Ca": 3.87}, "lowest_mixture_of_other_formulas": [{"formula": "Sr3Al2As4", "space_group": "C2/c", "share_of_atoms": 0.667, "formation_energy_eV_per_atom": -1.171, "structure_is_from": "the Materials Project"}, {"formula": "Ca3Al2As4", "space_group": "Pnnm", "share_of_atoms": 0.333, "formation_energy_eV_per_atom": -1.153, "structure_is_by_analogy": true}], "energy_above_that_mixture_meV_per_atom": 42}, "notes_on_the_results": {"notes": ["With a gap as narrow as this crystal's, r²SCAN+rVV10 can put the wrong valley lowest, as it does in Ge.", "Through its 7 As, Sr shares faces with 3 Sr and 1 Ca, edges with 4 Sr, 1 Ca and 3 Al, and corners with 6 Ca and 7 Al. Through its 6 As, Ca shares faces with 2 Sr, edges with 2 Sr, 2 Ca and 4 Al, and corners with 12 Sr and 2 Al. Through its 4 As, Al shares edges with 3 Sr, 2 Ca and 2 Al, and corners with 7 Sr, 1 Ca and 2 Al (Al–As–Al 106°).", "The formation energy is relative to fcc Sr (ferromagnetic in r²SCAN+rVV10, unlike the real metal; the moments lower that metal by about 8 meV per Sr atom), fcc Ca, fcc Al and grey As.", "No moments survive from a start with parallel spins.", "The band gap is indirect, from a point near k = (1, 0.13, 0) to the zone-boundary point k = (1, 0, 0). At their nearest, the two edges' k-points lie 0.20 Å⁻¹ apart. The least direct gap lies at the zone-boundary point k = (1, 0, 0). Here k is in the reciprocal axes of the conventional cell.", "At its size, the gap in r²SCAN+rVV10 is typically 20 to 40% too narrow, by our tests, and can be under half the real one."]}, "run_times": {"relaxation_and_ground_state": ["The learned potential PET-MAD, first guess at the structure, which DFT may not use (9 atoms): 13 s on 4 vCPUs (AMD EPYC).", "r²SCAN+rVV10 single point (9 atoms, 48 k-points, spin-polarised): 14 s on 4 vCPUs (AMD EPYC).", "r²SCAN+rVV10 single point (9 atoms, 200 k-points): 8 s on 16 vCPUs (AMD EPYC).", "r²SCAN+rVV10 relaxation (9 atoms, 80 k-points, 7 steps): 11 s on 16 vCPUs (AMD EPYC).", "r²SCAN+rVV10 single point with band energies (9 atoms, 108 k-points, bands at 178 k-points): 10 s on 16 vCPUs (AMD EPYC).", "r²SCAN+rVV10 single point with band energies, 2 runs (9 atoms, 108 k-points): 15 s (bands at 26 k-points) and 16 s (bands at 32 k-points) on 4 vCPUs (AMD EPYC).", "Together these used 12 vCPU-minutes."]}}